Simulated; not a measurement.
{"formula": "TiCo4Si2", "space_group": "P4_2/mnm", "property": "optical response and colour of a metal", "method": {"name": "r²SCAN", "program": "dft", "known_error": "In our tests on 21 metals, its reflectance near 633 nm missed the measured one by 4 percentage points in the median, but by 19 to 28 in copper, TiN and AuAl₂, and in an earlier test by 38 in VN."}, "notes": ["The spectrum is that of independent particles, without local fields or spin–orbit coupling. The free electrons' damping isn't calculated, but taken as 0.1 eV. The transitions between bands are smeared by 0.1 eV, and their lifetimes, which would smooth peaks and dips, are left out.", "A reflectance is a flat surface's at normal incidence, and the colour is that of its mirror reflection in daylight. They and ε are means over polarisations. The film is free-standing and has that mean ε, and the sunlight is AM1.5G. The sphere is far smaller than the wavelength, and a value for a range is a mean over photon energy.", "These are the figures of the magnetic order that is given, and can change much with that order. The plasma energy and colour can be far off if the moments are false.", "The lowest plasmon is taken as the first energy at which ε₁ rises through zero with an ε₂ under 2, or under 5 if that zero is sharp. The strongest peak of energy loss can lie far higher. Over 8 eV ε₁ often grazes zero, so the plasmon can be many eV wide, and another zero could have counted. Its energy hasn't been tested against measurement.", "The remaining notes are on the crystal's structure and ground state.", "r²SCAN puts the magnetic metals Cr, Fe and Co too low in energy beside many of their compounds, so one that has been made can seem unstable, most of all where that element is among its competing phases.", "r²SCAN can give a metal moments that are too large, or that the real one lacks, and can choose the wrong order."], "structure": {"cell": {"a": 6.702, "c": 3.759}, "sites": [["Ti", "2a", 0, 0, 0], ["Co", "8i", 0.1506, 0.5968, 0], ["Si", "4f", 0.2872, 0.2872, 0]], "relaxed_in": "r²SCAN", "starting_structure": "a guess, made by putting other elements into a structure that a learned potential had relaxed, and scaling its cell"}, "values": {"unscreened_plasma_energy_of_free_electrons_eV": 3.02, "polarisation_of_plasmon_and_onset": "none, as they are those of the mean ε", "lowest_plasmon_eV": 19.24, "interband_onset_eV": null, "reflectance_percent": {"450 nm": 55, "550 nm": 62, "633 nm": 59, "650 nm": 59}, "permittivity_at_633_nm": {"ε1": 0.42, "ε2": 28}, "interband_ε2": {"0.5 eV": 59, "0.75 eV": 44, "1 eV": 35, "1.25 eV": 34, "1.5 eV": 31, "2 eV": 28, "3 eV": 13, "5 eV": 7.7}, "colour_CIELAB": {"L*": 82, "a*": -3, "b*": 5, "C*": 6}, "sunlight_absorbed_by_an_opaque_piece_percent": 41, "daylight_through_a_10_nm_film_percent": 17, "width_of_hyperbolic_range_eV": 0.0, "absorption_of_a_small_sphere_in_water_um2_per_um3": {"400 to 700 nm": 14, "700 to 1350 nm": 4.0}, "mean_interband_ε2_from_800_to_2500_nm": 39}, "ground_state": {"method": "r²SCAN", "program": "dft", "energy_above_hull_meV_per_atom": 145, "magnetic_order": "ferromagnetic"}, "notes_on_the_results": {"notes": ["The mean ε₁ first rises through zero at 0.66 eV, but with an ε₂ of 50 that is too damped to count as a plasmon. The lowest zero that is sharp, or has little loss, is the plasmon at 19.24 eV.", "The mean ε₂ of the transitions between bands is already over 1 at 0.3 eV, the lowest energy that is looked at, so no onset is given. A clear window, in which it stays under 1 just above the plasmon, is looked for only where the plasmon lies under 5 eV.", "At 633 nm, by axis, ε is 3.1 + 30i across c and −4.9 + 25i along c. Depending on the polarisation, it reflects 59% across c and 61% along c, a contrast of 2 points.", "The absorption of a small sphere of it in water has no strong, clear peak between 0.5 and 5 eV, but rises to 60 μm² per μm³ by 5 eV. The sphere's plasmon needs ε₁ near −3.5 and a small ε₂.", "From 5.43 eV to 6.37 eV, ε₁ is negative for one polarisation and positive for another, and that is the widest of several such stretches. But to count as hyperbolic it has to be larger in size than ε₂ in both, and no such range is 0.05 eV wide. Within that stretch it comes nearest at 6.22 eV, where ε is −0.74 + 6.7i across c and 0.91 + 7.9i along c."]}, "run_times": {"this_property": ["r²SCAN single point with independent-particle optics (14 atoms, 504 k-points, 252-point k-mesh for the optics, 201 bands, k·p interpolation between the k-points, spin-polarised): 77 s on 16 vCPUs (Intel Xeon)."]}}